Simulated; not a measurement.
{"molecule": "IMe", "what": "The cross section and rate for the ionisation of 1,3-dimethylimidazol-2-ylidene by electrons, with its polarisability, in the gas", "formula": "C5H8N2", "smiles": "CN1C=C[N+](C)=[C-]1", "about": "Each species is calculated as one molecule in vacuum, in its lowest form found. Molecules are chosen to fill series, and some have never been made.", "method": {"structure": "The lowest form found of the neutral, a singlet, from starts that the learned potential OrbMol-v2 proposed. It was relaxed in ωB97X-D3(BJ), in PySCF.", "cross_section": "The binary-encounter-Bethe (BEB) model of Kim and Rudd (Phys. Rev. A 50, 3954), a formula with no fitted constant, on the binding and kinetic energies of Hartree–Fock orbitals from PySCF 2.15.1. Those are in def2-TZVP. The level with the largest share (100%) of the orbital that ωB97X-D3(BJ)'s ion lacks is moved to ωB97M-V's vertical ionisation energy, as is any that lies above that, and the others keep Hartree–Fock's energies, which are often too deep. The rates depend strongly on those levels, so they're rougher than the peak. It's the total over all the ions that a collision gives, but leaves out excitation followed by autoionisation. Orbitals of like energies are listed together.", "on_G₀W₀'s_levels": "The same sum, on ωB97X-D3(BJ)'s orbitals in that basis, with their binding energies from PySCF's G₀W₀ (density-fitted, by analytic continuation), and with no level moved. Each estimates a band of the photoelectron spectrum, without spin–orbit coupling, though beyond about 20 eV a real band often breaks up into satellites. Levels that DFT puts deeper than 40 eV only keep DFT's energies, and are marked so. A level's make-up is Löwdin's, in the free atoms' orbitals.", "dipole_and_polarisability": "ωB97M-V without its VV10 term, in PySCF, with all electrons in x2c-TZVPPall and diffuse functions. The polarisability is the electronic part alone, from the dipole in small static fields."}, "checks_against_measurements": ["On 13 measured peak cross sections of main-group molecules (etchants, CO2 and halides of Si, Ga, Ge and Sn), BEB on Hartree–Fock's levels is off by a mean of 1.54 Å² (20.6%), and it misses the limits that were set beforehand (20% in values, 50% in their differences, and 85% of those with the right sign). Its mean signed error is -9.8%, and its largest is 3.71 Å². Its differences between related molecules are 38% off, and 10 of the 11 that are clearly not zero have the right sign. On those 13, BEB on G₀W₀'s levels is off by 22.7%, and misses the limits too. On 7 more (alcohols, oxides of nitrogen and C2H2), which are too few to judge, the two are off by 12.5% and 20.6%, or 16.1% and 19.5% with a rough value for SiMe4.", "The rates, and the cross sections away from the peak, aren't checked.", "On 240 measured photoelectron bands up to 20 eV, of 50 small closed-shell molecules with no metal (matched in order), G₀W₀ is off by a mean of 0.24 eV (1.6%) and at most 1.0 eV, which passes the limit of 3% that was set beforehand. On 58 measured first bands of closed shells, many with heavy atoms, G₀W₀ is off by a mean of 0.15 eV (1.3%) and at most 0.5 eV, which passes the limit of 3% that was set beforehand. Radicals' aren't checked.", "On 16 measured polarisabilities (of hydrides, halides, three metallocenes and OsO4), ωB97M-V is off by a mean of 0.31 Å³ (3.6%), which passes the limit of 6% that was set beforehand, as do its trends. Its mean signed error is -2.2%, and its largest is 0.93 Å³. Its differences between related molecules are 11% off, and 23 of the 23 that are clearly not zero have the right sign."], "vertical_ionisation_energy_eV": {"ωB97M-V": 8.27, "PBE0-D3(BJ)": 8.01, "r²SCAN-D4": 7.91, "B2GP-PLYP-D3(BJ)": 8.1, "CCSD(T)": 8.19}, "Hartree–Fock_orbitals_[binding_eV,kinetic_eV,electrons]": [[8.6, 32.9, 2], [9.7, 39.0, 2, "moved to the ionisation energy"], [10.6, 43.8, 2], [14.2, 30.2, 2], [14.4, 36.0, 2], [14.7, 34.6, 2], [15.8, 45.4, 2], [16.2, 35.6, 2], [16.4, 27.7, 2], [16.8, 34.1, 2], [17.5, 29.1, 2], [19.0, 33.0, 2], [20.8, 42.9, 2], [21.8, 40.4, 2], [25.0, 41.7, 2], [26.4, 42.1, 2], [28.1, 42.7, 2], [32.9, 52.4, 2], [36.5, 47.9, 2], [306.3, 436.0, 10], [424.4, 601.8, 4]], "BEB_cross_section_Å²": {"10 eV": 0.582, "12 eV": 1.44, "15 eV": 2.72, "20 eV": 5.59, "30 eV": 10.3, "50 eV": 14.4, "70 eV": 15.4, "100 eV": 15.1, "200 eV": 12.1, "500 eV": 7.14, "1000 eV": 4.34}, "its_peak": {"eV": 76, "Å²": 15.4}, "BEB_rate_coefficient_for_Maxwellian_electrons_m³_per_s": {"kT = 2 eV": {"value": 7e-16, "with_the_methods'_highest_and_lowest_ionisation_energies": [7e-16, 8e-16]}, "kT = 3 eV": {"value": 4.3e-15, "with_the_methods'_highest_and_lowest_ionisation_energies": [4.3e-15, 4.7e-15]}, "kT = 5 eV": {"value": 2.3e-14, "with_the_methods'_highest_and_lowest_ionisation_energies": [2.3e-14, 2.4e-14]}, "kT = 10 eV": {"value": 1.1e-13, "with_the_methods'_highest_and_lowest_ionisation_energies": [1.1e-13, 1.1e-13]}}, "on_G₀W₀'s_levels": {"G₀W₀_levels_[binding_eV,kinetic_eV,electrons,make-up]": [[8.5, 39.7, 2, "64% C 2p, 29% C 2s"], [8.7, 34.8, 2, "82% C 2p"], [9.9, 45.1, 2, "68% N 2p"], [13.3, 30.7, 2, "58% C 2p, 25% H 1s"], [13.5, 37.1, 2, "51% C 2p, 30% H 1s"], [13.8, 35.8, 2, "61% C 2p, 28% H 1s"], [14.6, 46.4, 2, "43% N 2p, 43% C 2p"], [15.0, 35.9, 2, "61% C 2p, 23% H 1s"], [15.4, 28.3, 2, "52% C 2p, 28% H 1s"], [15.7, 34.7, 2, "46% C 2p, 30% H 1s"], [15.9, 29.6, 2, "46% C 2p, 38% N 2p"], [17.4, 34.1, 2, "46% C 2p, 22% H 1s"], [18.7, 43.4, 2, "37% C 2p, 24% N 2p"], [19.5, 41.4, 2, "30% C 2p, 29% N 2p"], [22.2, 43.3, 2, "40% C 2s, 28% H 1s"], [23.0, 43.9, 2, "45% C 2s, 34% N 2p"], [24.5, 43.1, 2, "47% C 2s, 24% N 2p"], [28.1, 53.2, 2, "48% N 2s, 25% C 2p"], [30.9, 48.6, 2, "42% N 2s, 29% C 2s"], [280.2, 435.5, 10, "99% C 1s", "DFT's"], [393.3, 601.3, 4, "100% N 1s", "DFT's"]], "BEB_cross_section_Å²": {"10 eV": 0.505, "12 eV": 1.42, "15 eV": 2.89, "20 eV": 6.33, "30 eV": 11.6, "50 eV": 16.0, "70 eV": 17.0, "100 eV": 16.5, "200 eV": 13.2, "500 eV": 7.73, "1000 eV": 4.69}, "its_peak": {"eV": 74, "Å²": 17.0}, "BEB_rate_coefficient_for_Maxwellian_electrons_m³_per_s": {"kT = 2 eV": 7e-16, "kT = 3 eV": 4.5e-15, "kT = 5 eV": 2.5e-14, "kT = 10 eV": 1.2e-13}, "agreement": "Its first level, at 8.46 eV, is 2% above ωB97M-V's vertical ionisation energy. Its peak is 10% above that on Hartree–Fock's levels, and its rate at kT = 3 eV is 4% above theirs."}, "in_ωB97M-V": {"dipole_moment_D": 2.5, "mean_polarisability_Å³": 11.6}, "atoms_in_ωB97X-D3(BJ)_Å": "C 0.000 0.000 0.000; N -1.385 0.361 0.235; C -1.784 1.560 0.812; C -3.138 1.517 0.861; N -3.501 0.295 0.309; C -4.874 -0.150 0.167; C -2.432 -0.449 -0.091; H 0.010 -0.993 -0.464; H 0.562 -0.035 0.947; H 0.484 0.722 -0.676; H -1.080 2.325 1.129; H -3.863 2.235 1.235; H -5.366 -0.220 1.150; H -5.446 0.541 -0.472; H -4.855 -1.142 -0.299", "run_times": ["ωB97X-D3(BJ) relaxations of a neutral species, with its vibrations, and its single points in four functionals and with spin–orbit coupling, and its ions at that structure, its Hartree–Fock orbitals and its dipole in small fields, in PySCF (15 atoms): 391 s on 8 vCPUs (AMD EPYC).", "ωB97X-D3(BJ) single points of a neutral and its cation, with the neutral's Hartree–Fock orbitals and G0W0 levels, in PySCF (15 atoms): 55 s on 4 vCPUs (AMD EPYC)."]}